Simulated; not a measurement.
{"formula": "KNa2SbBr6", "space_group": "R3", "property": "orbital make-up of the electronic states", "method": {"name": "r²SCAN+rVV10, with Löwdin's projections of the states", "program": "our DFT code", "known_error": "In our tests on 61 crystals, our DFT code and VASP agreed within 0.05 eV on a centre and 1 point on a share nine times in ten, but another choice of orbitals often changes a share by 10 to 60% of itself, and typically moves a centre by 0.1 eV, or by 0.3 for an early metal's d and 0.7 for a metal's p."}, "notes": ["Our DFT code projects the states on free atoms' orbitals, made orthogonal by Löwdin's method, and our own script averages over energy, so counts and shares are approximate.", "A shell's centre is the mean energy of the middle 80% of its filled states, over all its element's atoms, and its marks are the means around their 10% and 90% points. Its count includes its share of the bonds, so a formally empty shell has one too.", "Energies are from the valence-band top, and states are counted down to −17 eV. A shell may have gaps between its marks, so its centre is a mean and needn't be a level. Weight in a distant band can pull a mark far out, and the centre too.", "The shares of the highest filled and the lowest empty state are means over any states that are degenerate with them. Those within 0.3 eV can differ, since a flatter band nearby can outweigh that state.", "The rest of the states lies in shells that aren't named, such as most elements' outer s, or in no orbital, as between the atoms. Most metals' empty p shells aren't projected on, so their neighbours' counts and shares take in part of that weight.", "These states are calculated without spin–orbit coupling, which would split Br 4p and Sb 5p.", "The remaining notes are on the crystal's structure and ground state.", "The gap of a halide in r²SCAN+rVV10 is typically 25 to 35% too narrow, by our tests.", "With spin–orbit coupling a gap in r²SCAN+rVV10 is usually too narrow, so it needn't be nearer the real one than the gap without."], "values": {"filled_shells": {"K 3p": {"electrons_per_atom": 6.0, "centre_eV": -12.32, "lower_mark_eV": -12.4, "upper_mark_eV": -12.3}, "Sb 5s": {"electrons_per_atom": 2.0, "centre_eV": -7.31, "lower_mark_eV": -10.8, "upper_mark_eV": 0.0}, "Sb 5p": {"electrons_per_atom": 2.1, "centre_eV": null, "lower_mark_eV": null, "upper_mark_eV": -3.0}, "Br 4p": {"electrons_per_atom": 5.5, "centre_eV": -1.6, "lower_mark_eV": -3.2, "upper_mark_eV": -0.7}}, "shares_within_0.3_eV_of_the_valence_band_top_percent": {"Br 4p": 80, "Sb 5s": 18, "the rest": 2}, "shares_within_0.3_eV_of_the_conduction_band_bottom_percent": {"Sb 5p": 59, "Br 4p": 29, "the rest": 12}, "shares_of_the_highest_filled_state_percent": {"Br 4p": 81, "Sb 5s": 17, "the rest": 2}, "shares_of_the_lowest_empty_state_percent": {"Sb 5p": 55, "Br 4p": 25, "the rest": 19}}, "structure": {"cell": {"a": 7.455, "c": 20.129}, "sites": [["K", "3a", 0, 0, 0], ["Na", "3a", 0, 0, 0.1941], ["Na", "3a", 0, 0, 0.7127], ["Sb", "3a", 0, 0, 0.5194], ["Br", "9b", 0.01, 0.332, 0.1119], ["Br", "9b", 0.0708, 0.715, 0.273]], "relaxed_in": "r²SCAN+rVV10", "starting_structure": "a calculated one from the Alexandria database"}, "ground_state": {"method": "r²SCAN+rVV10", "program": "our DFT code", "energy_above_hull_meV_per_atom": 35, "magnetic_order": "none"}, "notes_on_the_results": {"notes": ["Part of Sb 5p lies far down, among the s bands, which pull its lower mark down to −11.9 eV, and can pull its centre too, which comes out at −4.03 eV, so neither is given as a value.", "The highest energy at which K 3p holds most of the states is −12.28 eV, and the next band begins 3.85 eV above that."]}, "run_times": {"this_property": ["Our DFT code, r²SCAN+rVV10 single point with density of states (10 atoms, 4×4×4 k-mesh, 9×9×9 k-mesh for the density of states): 53 s on 16 vCPUs (Intel Xeon)."]}}